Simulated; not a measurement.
{"formula": "Tc2Al", "space_group": "I4/mmm", "property": "electric field gradients and quadrupole couplings", "method": {"name": "r²SCAN", "program": "dft", "known_error": "In our tests on 74 crystals, 83 quadrupole couplings of various elements lay typically 10% from the measured ones, and within 25% four times in five, though small ones can be far off."}, "notes": ["The gradients are for atoms at rest. Vzz is the tensor's principal value of largest size. A coupling is the size of eQVzz/h, for the isotope's tabulated quadrupole moment Q (Stone, IAEA, INDC(NDS)-0833, 2021)."], "caution": "Some of these results are doubtful; see the notes after them.", "values": {"sites": {"Tc": {"Vzz_1e21_V_per_m2": 0.61, "asymmetry": 0.0, "isotope": "99Tc", "quadrupole_coupling_size_MHz": 1.91, "highest_NQR_line_MHz": 0.319}, "Al": {"Vzz_1e21_V_per_m2": -0.57, "asymmetry": 0.0, "Vzz_axis": "along c", "isotope": "27Al", "quadrupole_coupling_size_MHz": 2.02, "highest_NQR_line_MHz": 0.605}}}, "structure": {"cell": {"a": 2.969, "c": 9.469}, "sites": [["Tc", "4e", 0, 0, 0.3304], ["Al", "2a", 0, 0, 0]], "relaxed_in": "r²SCAN", "starting_structure": "a calculated one from the Materials Project"}, "ground_state": {"method": "r²SCAN", "program": "dft", "energy_above_hull_meV_per_atom": 0, "magnetic_order": "none"}, "notes_on_the_results": {"notes": ["By Löwdin's projections, Al's p orbital along the axis of Vzz holds 0.84 electrons, and the two across it 0.76 each on average. These counts move charge from anions to cations, so they compare only between sites with like neighbours, and to about 0.03 electron. In our tests an imbalance of under 0.2 electron followed the gradient poorly.", "At Tc, a coarser mesh of k-points may change the gradient by up to a quarter, or by 0.04 × 10²¹ V/m² where it is small."]}, "run_times": {"this_property": ["r²SCAN single point with electric field gradients (3 atoms, 24,696 k-points): 8 s on 16 vCPUs (AMD EPYC).", "r²SCAN single point with electric field gradients (3 atoms, 9,600 k-points): 11 s on 4 vCPUs (AMD EPYC).", "r²SCAN single point (3 atoms, 6,561 k-points): 13 s on 4 vCPUs (AMD EPYC).", "Together these used 3.7 vCPU-minutes."]}}